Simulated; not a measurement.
{"material": "amorphous SiO₂/largely crystalline HfO₂ with an oxide layer of 75% Tc and 25% Te", "family": "dipole layers between amorphous silica and largely crystalline hafnia", "design": {"dopant": "Te", "codopant": "Tc", "share": 75}, "added_cations_1e14_per_cm2": {"Tc": 5.44, "Te": 1.81}, "method": "Learned potentials made this structure. NEP89 quenched the two films, and PET-MAD relaxed them, and then, with every mass set to 25 u, melted the middle of the stack at 5000 K, held it at 3200 K for 4.5 ps, cooled it to 1400 K in 9 ps and then to 100 K, and relaxed it. r²SCAN at 500 eV (PAW, Γ point, dipole correction) then relaxed it for up to 12 steps, towards 0.12 eV/Å. Atoms tagged 0 stayed where the potentials put them, and those tagged 2 moved as one body. The undoped stacks' and crystalline oxides' values were calculated beforehand in the DFT code, with the same PAW files. A threshold shift is the vacuum step of a blank, which is the same stack with a layer of HfO₂, less this stack's. In trials with Tc alone, no chain of bonds joined the silica to the hafnia in 8 of 11 cells. The shift of such a cell is that of two separate faces with the oxide between them, and not of a bonded gate stack.", "check_against_measurements": "This method missed its check: for six elements, differences between mean shifts were 0.32 V off, where 0.25 was allowed and predicting no change gives 0.44. That supports a large change's direction, and not its size. The other quantities are unchecked. No measured shift was compared for Tc. No measured shift was compared for Te.", "limits": "There is no silicon channel, gate metal or fixed charge, and the layer was put at the interface by hand. The potentials have no explicit long-range electrostatics. PET-MAD's energies favour large dipoles more than r²SCAN's do, so it probably exaggerates differences between layers. The slab's free faces can set its gap. The melt's height is fixed by an assumed volume for each oxide, which the added thickness mostly repeats.", "note": "This is one small glass. Its step scatters from glass to glass by 0.6 to 1.2 V, depending on the layer, so only the mean of many is a prediction. A state's shares are as the DFT code divides it among the atoms, and another division would give other shares.", "zero_of_the_shifts": "The blank only adds HfO₂ to HfO₂, which should shift nothing, yet its vacuum step lies 0.26 ± 0.05 V from that of the stack with no layer, for an unknown cause. So the zero of these shifts is unsure by about that much, and those from the blank were mostly more negative than the measured ones.", "left_out_of_the_mean_because": "the gap was under 0.2 eV", "r2SCAN": {"vacuum_step_hafnia_less_silica_eV": -1.437, "slab_gap_eV": 0.043, "highest_filled_state_shares": {"Si": 0.0, "O": 0.41, "Hf": 0.03, "Tc": 0.55, "Te": 0.01}, "lowest_empty_state_shares": {"Si": 0.0, "O": 0.42, "Hf": 0.02, "Tc": 0.54, "Te": 0.02}, "threshold_shift_V": -0.655, "largest_force_left_eV_per_angstrom": 0.39, "dopants": {"Tc": {"effective_coordination_number": 3.94, "oxygen_bond_angstrom": 1.733, "share_of_its_oxygens_on_Si": 0.0, "share_of_its_oxygens_on_Hf": 0.38}, "Te": {"effective_coordination_number": 3.79, "oxygen_bond_angstrom": 1.985, "share_of_its_oxygens_on_Si": 0.0, "share_of_its_oxygens_on_Hf": 0.62}}, "Si_O_Si_bridges": 47, "oxygens_on_one_Si": 2, "O_O_bonds": 1}, "structure_from_the_learned_potentials": {"cell_angstrom": [10.5, 10.5, 32.0], "elements": "Si O Si Si Si O O O O Si O O Si O O O O O Si O O Si O O Si Si O Si O Si O O O O Si O O Si O Si O O O Si Si O Si Si Si O Si O O O Si O O O O O O O O Si O O O O O Si O O O Hf Hf Hf Hf Hf Hf O Hf O Hf O O O O O Hf Hf O O O O Hf O O O Hf O O O O O Hf O O O O Hf Hf Hf Hf O O O O O O O O Hf O Hf O O O Hf O O O O Hf O O O O Hf O Hf O O Hf O O O O O O O O Tc O Tc O O Tc O O Tc O O Te O Te Tc O O O O O O O O O O Tc", "tags": "111101100011101111100011001001100010010001111001001111000110010000110111121221211111212122211222211112121211212212112211112112211122112222221222111111111111111111111111111111111", "positions_angstrom": [[9.494, 8.696, 11.799], [8.909, 10.172, 11.807], [6.84, 7.735, 11.98], [2.283, 7.254, 9.529], [8.864, 7.868, 6.424], [10.159, 2.04, 11.915], [1.622, 5.982, 10.309], [5.533, 2.681, 6.761], [7.373, 4.471, 6.122], [2.384, 2.802, 8.977], [3.176, 9.371, 12.82], [9.218, 3.871, 10.372], [5.433, 5.025, 11.793], [10.433, 10.126, 8.652], [4.512, 9.987, 10.539], [8.741, 1.272, 9.821], [9.531, 8.008, 10.301], [3.228, 1.665, 9.756], [8.183, 7.487, 9.502], [9.747, 3.645, 5.473], [7.304, 3.575, 8.566], [9.928, 2.061, 5.853], [6.47, 6.178, 12.228], [0.465, 8.9, 12.44], [4.35, 5.27, 8.881], [6.373, 3.944, 7.272], [2.359, 8.407, 10.645], [0.784, 9.171, 7.64], [3.167, 4.187, 8.762], [1.771, 5.542, 11.875], [0.562, 4.502, 12.138], [6.188, 0.344, 5.743], [8.029, 0.079, 7.588], [1.421, 7.861, 8.326], [0.063, 3.372, 11.087], [2.064, 2.247, 7.514], [4.922, 0.519, 8.095], [6.003, 1.983, 11.866], [10.311, 8.581, 6.503], [8.949, 4.845, 6.254], [3.718, 6.763, 8.961], [1.874, 6.877, 12.773], [8.347, 7.872, 12.624], [8.514, 4.512, 9.101], [4.605, 0.829, 9.638], [1.906, 10.106, 6.957], [2.13, 1.106, 6.38], [8.851, 1.204, 11.433], [5.07, 1.144, 6.595], [5.334, 5.141, 7.613], [4.61, 9.866, 12.166], [5.73, 8.754, 12.574], [5.759, 1.771, 10.277], [7.964, 5.908, 9.656], [7.746, 10.481, 5.982], [3.649, 1.097, 5.797], [9.071, 6.394, 5.749], [5.213, 4.992, 10.207], [5.773, 3.529, 12.268], [9.815, 1.931, 7.482], [0.899, 1.515, 5.382], [5.063, 0.873, 12.635], [9.45, 4.824, 7.811], [9.256, 0.728, 8.421], [8.181, 7.773, 7.909], [7.981, 8.925, 5.543], [4.107, 5.579, 12.581], [7.561, 1.774, 12.184], [8.751, 1.072, 5.265], [1.997, 8.415, 12.222], [6.955, 8.101, 10.378], [1.107, 3.062, 9.91], [1.672, 8.885, 22.747], [7.052, 9.076, 26.306], [5.51, 7.52, 21.453], [8.802, 6.492, 25.207], [5.3, 1.24, 25.204], [1.579, 7.49, 21.18], [5.3, 6.49, 25.208], [7.093, 8.699, 21.041], [7.119, 4.899, 22.675], [10.434, 8.688, 20.936], [8.9, 2.137, 21.162], [0.197, 3.428, 17.613], [1.799, 10.371, 26.675], [7.107, 1.067, 21.074], [0.055, 5.083, 24.727], [1.714, 6.242, 22.98], [0.051, 9.079, 26.306], [1.8, 6.49, 25.211], [0.047, 10.333, 24.722], [1.78, 0.904, 23.111], [8.842, 6.254, 23.013], [3.549, 10.328, 24.72], [0.051, 3.826, 26.308], [7.052, 2.353, 24.916], [1.798, 2.677, 26.732], [2.392, 5.46, 20.606], [8.8, 7.528, 21.294], [8.339, 4.723, 17.41], [10.407, 6.143, 20.988], [8.802, 7.928, 26.734], [6.02, 5.229, 18.679], [5.3, 10.369, 26.677], [7.107, 10.143, 22.604], [0.052, 7.609, 24.916], [0.635, 6.047, 18.058], [5.248, 3.286, 17.11], [8.799, 10.369, 26.681], [3.505, 9.842, 22.688], [8.802, 1.241, 25.206], [3.551, 9.076, 26.305], [10.498, 10.047, 22.624], [1.8, 7.93, 26.735], [5.291, 0.942, 23.055], [5.535, 6.255, 23.044], [7.053, 10.326, 24.721], [3.55, 7.602, 24.919], [5.388, 8.981, 22.864], [8.789, 8.928, 22.849], [4.187, 9.953, 18.788], [5.198, 1.899, 21.25], [0.05, 2.361, 24.913], [1.842, 2.021, 21.408], [3.564, 8.095, 21.419], [7.052, 7.603, 24.917], [8.798, 5.119, 26.678], [1.263, 4.338, 19.154], [8.804, 0.987, 23.008], [3.117, 1.611, 16.879], [5.301, 2.677, 26.731], [3.547, 5.076, 24.725], [10.475, 4.852, 22.541], [6.016, 3.5, 22.021], [7.048, 5.077, 24.722], [3.55, 2.354, 24.917], [5.299, 5.118, 26.68], [3.549, 3.825, 26.308], [8.802, 2.677, 26.734], [1.798, 1.242, 25.203], [0.281, 3.486, 20.808], [5.301, 7.928, 26.731], [7.051, 3.825, 26.306], [1.8, 5.12, 26.687], [1.585, 7.362, 15.722], [2.169, 7.983, 19.18], [3.434, 0.629, 21.159], [3.858, 8.024, 16.928], [8.996, 0.87, 16.468], [8.484, 6.797, 19.148], [7.139, 4.075, 15.111], [5.745, 3.088, 15.414], [3.066, 4.59, 12.228], [3.796, 8.338, 18.569], [7.088, 6.075, 21.001], [0.076, 0.94, 21.151], [7.635, 5.264, 19.075], [1.721, 3.686, 22.861], [6.166, 1.483, 15.141], [0.249, 6.693, 16.458], [0.491, 10.317, 18.117], [8.828, 3.666, 22.58], [3.204, 4.858, 22.366], [8.376, 9.495, 18.498], [9.392, 3.592, 16.293], [3.637, 2.648, 18.061], [3.583, 3.172, 21.4], [9.027, 1.637, 19.133], [9.528, 7.827, 16.528], [8.106, 3.849, 20.018], [2.966, 4.339, 17.961], [10.218, 5.226, 15.489], [2.166, 2.465, 19.336], [5.023, 7.374, 19.372], [4.392, 3.499, 14.511], [4.86, 2.095, 19.237], [9.368, 0.283, 18.044]]}, "structure_after_r2SCAN": {"cell_angstrom": [10.5, 10.5, 32.0], "elements": "Si O Si Si Si O O O O Si O O Si O O O O O Si O O Si O O Si Si O Si O Si O O O O Si O O Si O Si O O O Si Si O Si Si Si O Si O O O Si O O O O O O O O Si O O O O O Si O O O Hf Hf Hf Hf Hf Hf O Hf O Hf O O O O O Hf Hf O O O O Hf O O O Hf O O O O O Hf O O O O Hf Hf Hf Hf O O O O O O O O Hf O Hf O O O Hf O O O O Hf O O O O Hf O Hf O O Hf O O O O O O O O Tc O Tc O O Tc O O Tc O O Te O Te Tc O O O O O O O O O O Tc", "tags": "111101100011101111100011001001100010010001111001001111000110010000110111121221211111212122211222211112121211212212112211112112211122112222221222111111111111111111111111111111111", "positions_angstrom": [[9.469, 8.728, 11.79], [8.833, 10.188, 11.828], [6.834, 7.714, 11.978], [2.285, 7.257, 9.529], [8.864, 7.868, 6.424], [10.165, 2.016, 11.88], [1.605, 5.999, 10.311], [5.533, 2.681, 6.761], [7.373, 4.471, 6.122], [2.384, 2.802, 8.977], [3.174, 9.381, 12.818], [9.218, 3.853, 10.358], [5.398, 5.019, 11.813], [10.433, 10.126, 8.652], [4.531, 10.008, 10.558], [8.718, 1.26, 9.816], [9.507, 8.048, 10.288], [3.22, 1.657, 9.751], [8.172, 7.489, 9.5], [9.747, 3.645, 5.473], [7.304, 3.575, 8.566], [9.928, 2.061, 5.853], [6.462, 6.157, 12.231], [0.455, 8.963, 12.386], [4.35, 5.27, 8.881], [6.373, 3.944, 7.272], [2.381, 8.409, 10.643], [0.784, 9.171, 7.64], [3.167, 4.187, 8.762], [1.726, 5.57, 11.883], [0.537, 4.509, 12.128], [6.188, 0.344, 5.743], [8.029, 0.079, 7.588], [1.421, 7.861, 8.326], [0.061, 3.366, 11.083], [2.064, 2.247, 7.514], [4.922, 0.519, 8.095], [5.979, 2.008, 11.913], [10.311, 8.581, 6.503], [8.949, 4.845, 6.254], [3.718, 6.763, 8.961], [1.82, 6.913, 12.772], [8.344, 7.863, 12.607], [8.513, 4.513, 9.099], [4.611, 0.843, 9.646], [1.906, 10.106, 6.957], [2.13, 1.106, 6.38], [8.825, 1.22, 11.43], [5.07, 1.144, 6.595], [5.334, 5.141, 7.613], [4.62, 9.865, 12.184], [5.724, 8.732, 12.575], [5.73, 1.806, 10.318], [7.979, 5.909, 9.667], [7.746, 10.481, 5.982], [3.649, 1.097, 5.797], [9.071, 6.394, 5.749], [5.199, 4.967, 10.219], [5.658, 3.528, 12.364], [9.815, 1.931, 7.482], [0.899, 1.515, 5.382], [5.105, 0.852, 12.69], [9.45, 4.824, 7.811], [9.256, 0.728, 8.421], [8.181, 7.773, 7.909], [7.981, 8.925, 5.543], [4.072, 5.64, 12.554], [7.558, 1.857, 12.174], [8.751, 1.072, 5.265], [1.982, 8.444, 12.21], [6.932, 8.082, 10.374], [1.112, 3.069, 9.911], [1.25, 9.287, 23.806], [6.636, 9.461, 27.386], [5.095, 7.934, 22.55], [8.386, 6.877, 26.287], [4.883, 1.625, 26.284], [1.174, 7.905, 22.241], [4.884, 6.875, 26.288], [6.687, 9.117, 22.116], [6.691, 5.288, 23.748], [10.008, 9.088, 21.994], [8.468, 2.573, 22.328], [-0.489, 4.021, 18.776], [1.382, 10.756, 27.755], [6.684, 1.481, 22.169], [-0.361, 5.468, 25.808], [1.283, 6.641, 24.054], [-0.365, 9.464, 27.386], [1.384, 6.875, 26.291], [-0.369, 10.718, 25.802], [1.388, 1.291, 24.177], [8.423, 6.659, 24.084], [3.132, 10.713, 25.8], [-0.365, 4.212, 27.388], [6.635, 2.738, 25.996], [1.382, 3.062, 27.812], [1.959, 5.861, 21.687], [8.378, 7.916, 22.355], [7.49, 4.913, 18.431], [9.996, 6.551, 22.055], [8.386, 8.313, 27.814], [5.391, 5.455, 20.009], [4.884, 10.754, 27.757], [6.682, 10.55, 23.676], [-0.365, 7.994, 25.996], [0.291, 6.584, 19.172], [4.611, 3.547, 17.81], [8.382, 10.754, 27.761], [3.095, 10.26, 23.757], [8.386, 1.626, 26.286], [3.135, 9.461, 27.385], [10.076, 10.433, 23.695], [1.384, 8.315, 27.815], [4.839, 1.336, 24.102], [5.132, 6.663, 24.137], [6.636, 10.711, 25.801], [3.134, 7.988, 25.999], [4.985, 9.383, 23.955], [8.371, 9.319, 23.918], [3.753, 10.375, 19.406], [4.771, 2.311, 22.259], [-0.366, 2.746, 25.994], [1.409, 2.42, 22.465], [3.155, 8.467, 22.554], [6.635, 7.988, 25.997], [8.381, 5.504, 27.758], [0.773, 4.763, 20.207], [8.378, 1.381, 24.115], [2.452, 1.986, 17.969], [4.884, 3.062, 27.811], [3.13, 5.461, 25.805], [10.059, 5.26, 23.622], [5.576, 3.889, 23.127], [6.632, 5.462, 25.803], [3.133, 2.739, 25.997], [4.882, 5.503, 27.76], [3.133, 4.21, 27.388], [8.386, 3.062, 27.814], [1.382, 1.627, 26.283], [-0.174, 3.887, 21.933], [4.885, 8.313, 27.811], [6.634, 4.21, 27.386], [1.384, 5.505, 27.767], [1.079, 7.842, 16.728], [1.84, 8.489, 20.273], [3.024, 1.005, 22.184], [3.431, 8.099, 17.967], [8.178, 2.051, 17.561], [8.028, 7.048, 20.174], [6.721, 4.095, 15.953], [5.179, 3.322, 16.141], [3.03, 4.637, 12.258], [3.415, 8.74, 19.504], [6.65, 6.488, 22.087], [-0.368, 1.35, 22.25], [7.05, 5.579, 20.178], [1.299, 4.09, 23.948], [5.33, 1.679, 15.824], [-0.21, 7.307, 17.645], [-0.314, 10.915, 18.797], [8.413, 4.066, 23.753], [2.768, 5.248, 23.412], [7.51, 10.229, 19.09], [8.792, 4.086, 17.347], [3.102, 3.044, 19.057], [3.146, 3.556, 22.504], [8.525, 2.009, 20.296], [9.228, 8.572, 17.86], [7.68, 4.24, 21.184], [2.432, 4.756, 19.015], [9.461, 6.058, 16.736], [1.67, 2.895, 20.42], [4.673, 7.96, 20.441], [4.055, 3.97, 15.082], [4.401, 2.616, 20.252], [8.61, 0.973, 18.921]]}, "run_times": ["melt and quench of 2 cells with the learned potential PET-MAD, 64 runs (177 atoms): 2,347 to 5,969 s each on 4 vCPUs (AMD EPYC, Intel Xeon).", "r²SCAN relaxation, 125 runs (177 atoms): 145 to 1,381 s each on 16 vCPUs (AMD EPYC, Intel Xeon).", "HSE06 single point, 3 runs (177 atoms): 746 to 1,164 s each on 16 vCPUs (AMD EPYC)."]}